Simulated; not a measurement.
{"formula": "YHfRu2", "space_group": "P4/mmm", "property": "Mössbauer parameters", "of": {"nucleus": "99Ru"}, "method": {"name": "r²SCAN", "program": "dft", "known_error": "In our tests its isomer shifts missed 11 measured ones by 0.06 mm/s on average, of a range of 1.9."}, "notes": ["The parameters are for atoms at rest. Velocities are for the γ ray of 89.4 keV. The coupling is eQVzz, for the excited level's tabulated quadrupole moment Q of +231 mb (Stone, IAEA, INDC(NDS)-0833, 2021).", "The isomer shift is against Ru metal, from the density at the nucleus by a straight line that is fitted to the measured shifts of 11 sites. Four of those are complex ions, which we calculated in salts of our own choice. We haven't compared this nucleus's calculated couplings with measured ones.", "Spin–orbit coupling is left out, which can move the gradients at and beside Hf. In our tests it moved some heavy elements' by next to nothing, and Bi's in Bi₂Se₃ by over half."], "caution": "The crystal's structure or ground state is in some doubt; see the notes after the results.", "values": {"sites": {"Ru": {"isomer_shift_mm_per_s": -0.14, "quadrupole_coupling_mm_per_s": 0.08, "Vzz_1e21_V_per_m2": 1.04, "asymmetry": 0, "Vzz_axis": "along c (towards a neighbouring Ru)"}}}, "structure": {"cell": {"a": 3.288, "c": 6.701}, "sites": [["Y", "1a", 0, 0, 0], ["Hf", "1b", 0, 0, 0.5], ["Ru", "2h", 0.5, 0.5, 0.2706]], "relaxed_in": "r²SCAN", "starting_structure": "a calculated one from the Alexandria database"}, "ground_state": {"method": "r²SCAN", "program": "dft", "energy_above_hull_meV_per_atom": 6, "magnetic_order": "none"}, "notes_on_the_results": {"notes": ["By Löwdin's projections, Ru's d orbitals hold 7.50 electrons, and dxy + dx²−y² − (dxz + dyz)/2 − dz² is 0.00, with z along the axis of Vzz. These counts move charge from anions to cations, so they compare only between sites with like neighbours, and to about 0.03 electron. A positive imbalance makes Vzz more positive, but uneven p orbitals, which aren't counted, often outweigh it.", "The remaining notes are on the crystal's structure and ground state.", "Learned potentials relaxed some other structures of this formula and put them higher, and DFT didn't calculate them, so one may still be lower."]}, "run_times": {"this_property": ["r²SCAN single point with electric field gradients (4 atoms, 13,750 k-points): 18 s on 16 vCPUs (AMD EPYC).", "r²SCAN single point with electric field gradients (4 atoms, 5,408 k-points): 28 s on 4 vCPUs (AMD EPYC).", "r²SCAN single point (4 atoms, 2,744 k-points): 17 s on 4 vCPUs (AMD EPYC).", "Together these used 7.8 vCPU-minutes."]}}